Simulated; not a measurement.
{"formula": "PbBiO(AsO4)", "space_group": "C2/m", "property": "effective masses", "method": {"name": "r²SCAN without spin–orbit coupling or phonons, as the bare bands' conductivity masses, averaged over each edge's carriers at 300 K", "program": "The DFT code and BoltzTraP2 26.3.1", "known_error": "Without spin–orbit coupling, masses in compounds of Tl, Pb, Bi, Po or At can be far off, and in our tests on two lead chalcogenides were about four times the measured ones or more."}, "notes": ["A carrier's mass is the harmonic mean over directions.", "The distance to the next band is the least at one k-point, among the states within 0.1 eV of the edge.", "Spin–orbit coupling on its heavy atoms can change the masses markedly.", "Coordinates of k are in the reciprocal axes of the conventional cell.", "The remaining notes are on the crystal's structure and ground state.", "A real form can lie above another if it is made at high pressure or temperature. DFT can also misrank two forms, as r²SCAN puts rutile above anatase, and hcp Co above bcc.", "With spin–orbit coupling a gap in r²SCAN is usually too narrow, so it needn't be nearer the real one than the gap without."], "values": {"electron_mass_mₑ": 0.47, "electron_masses_by_direction_mₑ": {"at 12° from a": 0.29, "along b": 0.41, "at 12° from the normal to the ab plane": 2.1}, "electron_density_of_states_mass_mₑ": 0.64, "effective_density_of_conduction_states_at_300_K_per_cm3": 1.3e+19, "conduction_bottom_at": "zone-boundary point k = (1, 0, −0.5)", "distance_to_the_next_conduction_band_eV": 0.5, "hole_mass_mₑ": 2.4, "hole_masses_by_direction_mₑ": {"at 7° from a": 1.3, "along b": 4.0, "at 7° from the normal to the ab plane": 4.8}, "hole_density_of_states_mass_mₑ": 4.7, "effective_density_of_valence_states_at_300_K_per_cm3": 2.5e+20, "valence_top_at": "near k = (1, 0.27, −0.5)", "distance_to_the_next_valence_band_eV": 0.09}, "structure": {"cell": {"a": 13.301, "b": 5.531, "c": 7.086, "beta": 112.44}, "sites": [["Pb", "4i", 0.1618, 0, 0.1241], ["Bi", "4i", 0.486, 0, 0.746], ["As", "4i", 0.1623, 0, 0.6509], ["O", "4g", 0, 0.2651, 0], ["O", "4i", 0.0863, 0, 0.3991], ["O", "4i", 0.2972, 0, 0.697], ["O", "8j", 0.1401, 0.247, 0.7729]], "relaxed_in": "r²SCAN", "starting_structure": "a calculated one from the Materials Project"}, "ground_state": {"method": "r²SCAN", "program": "dft", "energy_above_hull_meV_per_atom": 14, "magnetic_order": "none"}, "notes_on_the_results": {"notes": ["The remaining notes are on the crystal's structure and ground state.", "The crystal lies 14 meV per atom above another structure of this formula, one from OQMD in space group P-1.", "Without spin–orbit coupling, a wide gap in r²SCAN of an oxide of Bi is typically within about 10% of the measured edge of absorption."]}, "run_times": {"this_property": ["r²SCAN single point with band energies, 5 runs (16 atoms, 48 k-points): from 10 s (bands at 72 k-points) to 19 s (bands at 320 k-points) on 16 vCPUs (AMD EPYC), summing to 72 s.", "BoltzTraP2, band interpolation and Boltzmann transport (16 atoms, 3 bands, 578 irreducible k-points): 7 s on 4 vCPUs (AMD EPYC).", "Together these used 20 vCPU-minutes."]}}